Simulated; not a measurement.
{"formula": "Rb2KPaO4", "space_group": "P2/m", "property": "relaxed structure and formation energy", "method": {"name": "r²SCAN", "program": "dft", "known_error": "On compounds of Pa to Cm in our tests, with or without rVV10, it missed over 50 measured formation enthalpies by 0.07 to 0.08 eV per atom and 147 volumes by 2.2% on average. Its competing phases and elements may have used any of our builds. Put on one zero, their energies agreed within 0.13 meV per atom in nine of ten, but about one magnetic run in fifty ended in another state."}, "notes": ["A learned potential took the relaxation's first steps, and DFT finished it. No distortion of lower symmetry was looked for, except any that an order of spins or orbitals brings, so the crystal may be unstable against one.", "The values with spin–orbit coupling rest on a further run, with no atom moved. All the others leave it out. With Pa to Cm we haven't tested the coupling's effect on the formation energy against measurement, and it can differ much between functionals and between programs.", "The hull is built from a list of measured and predicted phases of these elements, in the same method. Most of those were relaxed by a learned potential and then loosely by DFT, which in a few left the potential's cell as it was.", "In our tests the cohesive energies of Th to Cm missed by up to 1 eV per atom.", "A label such as Rb1 counts that element's sites, in the structure's order.", "The formation energy is relative to bcc Rb, bcc K, tetragonal Pa and O₂ molecules.", "Our list of phases has no other structure of this formula, so none was compared.", "Few compounds of Pa have been made, so a missing competing phase is likelier than usual.", "Protactinium has no stable isotope, so this crystal is radioactive.", "Where empty 5f levels set the gap, that in r²SCAN can be far narrower than a hybrid functional's, and we haven't tested it against measurement.", "With spin–orbit coupling a gap in r²SCAN is usually too narrow, so it needn't be nearer the real one than the gap without."], "values": {"formation_energy_eV_per_atom": -2.623, "energy_above_hull_meV_per_atom": 23, "cohesive_energy_eV_per_atom": 5.13, "band_gap_eV": 3.35, "gap_is_direct": true, "least_direct_gap_eV": 3.35, "density_g_per_cm3": 5.4, "volume_Å3_per_atom": 19.41, "magnetic_order": "none", "formation_energy_with_spin_orbit_eV_per_atom": -2.634, "band_gap_with_spin_orbit_eV": 3.22, "least_direct_gap_with_spin_orbit_eV": 3.22, "dimensions_of_bonding": 3, "is_polar": false, "nearest_neighbours_Å": {"Pa–O": 2.04, "K–O": 2.69, "Rb–O": 2.8}, "neighbours": {"Rb1": "6 O (4 at 3.00 and 2 at 3.51 Å) [RbO₆ octahedron, uneven bonds, angles 75 to 105°]", "Rb2": "6 O (4 at 2.80 and 2 at 2.86 Å)", "K": "6 O (4 at 2.69 and 2 at 2.76 Å)", "Pa": "6 O (2 at 2.04 and 4 at 2.34 Å, the nearest two 180° apart) [PaO₆ octahedron, uneven bonds, angles 77 to 103°]", "O1": "1 Pa at 2.04 Å, 2 K at 2.69 Å and 3 Rb (2 at 2.80 and 1 at 3.51 Å)", "O2": "2 Pa at 2.34 Å (103° apart), 1 K at 2.76 Å and 3 Rb (1 at 2.86 and 2 at 3.00 Å)"}, "shortest_distances_of_other_pairs_Å": {"Rb–Rb": 3.65, "K–K": 3.65, "Pa–Pa": 3.65, "K–Pa": 3.78, "Rb–K": 3.84, "Rb–Pa": 3.84}, "lowest_mixture_of_other_formulas": [{"formula": "Rb3PaO4", "space_group": "P2/c", "share_of_atoms": 0.667, "formation_energy_eV_per_atom": -2.624, "structure_is_by_analogy": true}, {"formula": "K3PaO4", "space_group": "P2/c", "share_of_atoms": 0.333, "formation_energy_eV_per_atom": -2.691, "structure_is_by_analogy": true}], "energy_above_that_mixture_meV_per_atom": 23}, "structure": {"cell": {"a": 6.612, "b": 3.653, "c": 6.871, "beta": 110.66}, "sites": [["Rb", "1a", 0, 0, 0], ["Rb", "1e", 0.5, 0.5, 0], ["K", "1f", 0, 0.5, 0.5], ["Pa", "1g", 0.5, 0, 0.5], ["O", "2m", 0.3101, 0, 0.6774], ["O", "2n", 0.3074, 0.5, 0.3131]], "relaxed_in": "r²SCAN", "before_relaxation": {"source": "a calculated one from the Alexandria database", "space_group": "P2/m", "cell": {"a": 6.716, "b": 3.683, "c": 6.948, "beta": 111.13}, "sites": [["Rb", "1a", 0, 0, 0], ["Rb", "1e", 0.5, 0.5, 0], ["K", "1f", 0, 0.5, 0.5], ["Pa", "1g", 0.5, 0, 0.5], ["O", "2m", 0.3119, 0, 0.6759], ["O", "2n", 0.3089, 0.5, 0.3136]]}}, "notes_on_the_results": {"notes": ["Through its 6 O, Pa shares edges with 2 Pa. That count leaves out Rb and K.", "No moments survive from a start with parallel spins.", "The band gap is direct, at Γ."]}, "run_times": {"relaxation_and_ground_state": ["The learned potential PET-MAD, first guess at the structure, which DFT may not use (8 atoms): 15 s on 4 vCPUs (AMD EPYC).", "r²SCAN single point, 3 runs (8 atoms): from 7 s (60 k-points, spin-polarised) to 12 s (250 k-points) on 4 vCPUs, summing to 28 s.", "r²SCAN relaxation (8 atoms, 60 k-points, 5 steps): 11 s on 4 vCPUs (Intel Xeon).", "r²SCAN single point with band energies, 2 runs (8 atoms, 60 k-points): 8 s (bands at 128 k-points) and 13 s (bands at 15 k-points) on 4 vCPUs.", "r²SCAN+SOC single point with band energies, 2 runs (8 atoms, 48 k-points): 5 s (bands at 13 k-points) and 10 s (with a search for the band edges over many further k-points) on 16 vCPUs.", "Together these used 9.0 vCPU-minutes."]}}